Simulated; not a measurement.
{"formula": "Rh2GaP", "space_group": "P2_1/c", "property": "Bader charges", "method": {"name": "r²SCAN, with Bader's analysis of the density", "program": "our DFT code", "known_error": "In our tests on over 100 crystals, our DFT code's and VASP's mean charges of an element differed by 0.01 e in the median, and by about 0.3 e at most, in perchlorates, where our DFT code's match a calculation with all the electrons."}, "notes": ["Sites are numbered by element in the order of the structure's list, and are given only where an element's atoms differ by 0.05 e or more.", "A Bader charge is not an oxidation state: in a salt it's usually smaller, and in an alloy it also counts how the atoms share the space.", "Our own script averages the atoms' charges, and gives any maximum of the density on a bond between two like atoms of a non-metal or metalloid to those atoms.", "Electrons between the atoms, as in an electride, count as an atom's unless the density has a maximum there."], "structure": {"cell": {"a": 6.94, "b": 6.042, "c": 5.517, "beta": 89.89}, "sites": [["Rh", "4e", 0.0929, 0.2118, 0.4908], ["Rh", "4e", 0.3331, 0.7024, 0.0056], ["Ga", "4e", 0.3855, 0.0999, 0.1956], ["P", "4e", 0.13, 0.5592, 0.3047]], "relaxed_in": "r²SCAN", "starting_structure": "a calculated one from the Alexandria database"}, "values": {"mean_charges_e": {"Rh": -0.3, "Ga": 0.58, "P": 0.02}, "charges_of_unlike_sites_e": {"Rh1": -0.18, "Rh2": -0.41}, "mean_basin_volumes_Å3": {"Rh": 15.8, "Ga": 13.2, "P": 12.9}}, "ground_state": {"method": "r²SCAN", "program": "our DFT code", "energy_above_hull_meV_per_atom": 17, "magnetic_order": "none"}, "run_times": {"this_property": ["Our DFT code, r²SCAN single point with Bader charges (16 atoms, 420 k-points): 29 s on 16 vCPUs (AMD EPYC)."]}}